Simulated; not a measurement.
{"formula": "ZrNI", "space_group": "R-3m", "property": "Seebeck coefficient against doping and temperature", "of": {"carriers": "electrons"}, "method": {"name": "Boltzmann equation at a constant relaxation time, on r²SCAN's bands with spin–orbit coupling and without rVV10", "program": "The DFT code and BoltzTraP2 26.3.1", "known_error": "In our tests on 18 doped crystals with gaps under 1 eV in r²SCAN, it missed 76 measured coefficients by 24 μV/K in the median, and nine in ten by under 100. Our checks add no k-points between the lines that a note describes, so a value can occasionally be off by several times what they show, above all where many bands cross near an edge, as in a supercell."}, "notes": ["The undoped values hang on the gap, and the coefficient above all on the assumption that electrons and holes have the same relaxation time. At 300 K they hold only for a perfect crystal, since a real one's defects can outnumber so few carriers.", "Each mass is that of one parabolic band with as many electrons and the same conductivity or Seebeck coefficient. Those are of the electrons alone, and count the undoped crystal's own among them.", "While one sign of carrier conducts, the coefficient depends on how the relaxation time changes with energy, and not on its length. The second set of values has scattering in proportion to the density of states, which in doped crystals missed measurements by more, nearly always falling short, and sometimes had the wrong sign.", "The highest power factor is sought among the dopings of 10¹⁷ to 10²¹ per cm³ that give the coefficient the carriers' own sign, and leave the Fermi level within 0.5 eV of the gap.", "Doping only moves the Fermi level in the static crystal's bands, which is crude at 10²¹ per cm³. Phonon drag and polarons are left out, and whether the crystal can be so doped or so heated isn't calculated.", "The remaining notes are on the crystal's structure and ground state.", "A real form can lie above another if it is made at high pressure or temperature. DFT can also misrank two forms, as r²SCAN puts rutile above anatase, and hcp Co above bcc.", "With spin–orbit coupling a gap in r²SCAN+rVV10 is usually too narrow, so it needn't be nearer the real one than the gap without."], "caution": "Some of these results are doubtful; see the notes after them.", "values": {"net_doping_per_cm3": [1e+18, 1e+19, 1e+20, 1e+21], "seebeck_coefficient_microvolt_per_K": {"300 K": [-582, -383, -186, -33], "600 K": [-532, -441, -244, -63], "900 K": [-53, -367, -278, -88]}, "seebeck_coefficient_with_scattering_by_density_of_states_microvolt_per_K": {"300 K": [-581, -383, -185, -32], "600 K": [-334, -438, -244, -61], "900 K": [156, -242, -274, -85]}, "seebeck_coefficient_by_axis_microvolt_per_K": {"a": {"300 K": [-582, -383, -186, -33], "600 K": [-537, -442, -245, -63], "900 K": [-64, -372, -278, -89]}, "c": {"300 K": [-568, -369, -170, -10], "600 K": [-90, -409, -219, -26], "900 K": [331, -1, -235, -41]}}, "conductivity_over_relaxation_time_1e18_per_ohm_m_s": {"300 K": [0.034, 0.34, 3.4, 34], "600 K": [0.039, 0.34, 3.4, 34], "900 K": [0.24, 0.41, 3.4, 33]}, "conductivity_over_relaxation_time_by_axis_1e18_per_ohm_m_s": {"a": {"300 K": [0.05, 0.5, 5.0, 50], "600 K": [0.057, 0.5, 5.0, 50], "900 K": [0.35, 0.6, 5.0, 50]}, "c": {"300 K": [0.00093, 0.0093, 0.089, 0.52], "600 K": [0.0014, 0.008, 0.077, 0.49], "900 K": [0.02, 0.014, 0.068, 0.45]}}, "undoped_seebeck_coefficient_microvolt_per_K": {"300 K": 180, "600 K": 57, "900 K": 17}, "undoped_seebeck_coefficient_with_scattering_by_density_of_states_microvolt_per_K": {"300 K": 840, "600 K": 367, "900 K": 202}, "undoped_seebeck_coefficient_by_axis_microvolt_per_K": {"a": {"300 K": 138, "600 K": 39, "900 K": 6}, "c": {"300 K": 959, "600 K": 499, "900 K": 349}}, "undoped_conductivity_over_relaxation_time_1e18_per_ohm_m_s": {"300 K": 2.3e-05, "600 K": 0.021, "900 K": 0.24}, "undoped_conductivity_over_relaxation_time_by_axis_1e18_per_ohm_m_s": {"a": {"300 K": 3.3e-05, "600 K": 0.03, "900 K": 0.35}, "c": {"300 K": 3.5e-06, "600 K": 0.0024, "900 K": 0.023}}, "undoped_carriers_of_each_sign_per_cm3": {"300 K": 270000000000000.0, "600 K": 2.6e+17, "900 K": 3.2e+18}, "fermi_level_above_the_conduction_band_bottom_eV": {"300 K": [-0.12, -0.06, 0.01, 0.22], "600 K": [-0.28, -0.16, -0.03, 0.22], "900 K": [-0.35, -0.27, -0.08, 0.22]}, "conductivity_mass_in_electron_masses": {"300 K": [0.83, 0.83, 0.83, 0.83], "600 K": [0.83, 0.83, 0.83, 0.84], "900 K": [0.84, 0.84, 0.84, 0.84]}, "seebeck_mass_in_electron_masses": {"300 K": [2.0, 2.0, 1.8, 1.1], "600 K": [1.6, 1.6, 1.5, 1.1], "900 K": [1.4, 1.4, 1.3, 1.0]}, "highest_power_factor_over_relaxation_time_1e10_W_per_m_K2_s": {"300 K": 12, "600 K": 23, "900 K": 35}, "doping_at_that_power_factor_per_cm3": {"300 K": 1e+20, "600 K": 3e+20, "900 K": 4e+20}, "seebeck_coefficient_at_that_power_factor_microvolt_per_K": {"300 K": -166, "600 K": -166, "900 K": -167}, "gap_of_these_bands_eV": 0.62}, "structure": {"cell": {"a": 3.724, "c": 31.555}, "sites": [["Zr", "6c", 0, 0, 0.207], ["N", "6c", 0, 0, 0.1392], ["I", "6c", 0, 0, 0.3899]], "relaxed_in": "r²SCAN+rVV10", "starting_structure": "a calculated one from the Materials Project"}, "ground_state": {"method": "r²SCAN+rVV10", "program": "dft", "energy_above_hull_meV_per_atom": 13, "magnetic_order": "none"}, "notes_on_the_results": {"notes": ["The undoped crystal's own electrons and holes change the coefficient by 10 μV/K or more up to 10¹⁸ per cm³ at 600 K and up to 10¹⁹ at 900 K, and the second set's often at heavier doping and lower temperature too. Those values hang on the gap, and on giving electrons and holes the same relaxation time. r²SCAN usually makes a gap too narrow. HSE06 gives these bands a gap of 1.07 eV.", "The bands have a gap of 0.62 eV, against a gap of 0.99 eV without spin–orbit coupling.", "Within 0.3 eV of their bottom, the conduction bands have minima at a point near k = (0.33, 0.32, 0.23) (2 valleys). Here k is in the reciprocal axes of the conventional cell. Valleys with a barrier of under 15 meV between them count as one. Where two bands cross, the interpolation can make the crossing look like a valley.", "The sums count the calculated bands' states within 1.2 eV of the band edges, with BoltzTraP2's limit on the Fermi function's argument (fd._FD_XMAX) set to 60. For the second set, our script finds the mean squared velocity at each energy in bins of 0.005 meV, on up to eight randomly shifted k-meshes.", "BoltzTraP2 interpolated the bands from 224 k-points that symmetry leaves distinct, and misses further points near the edges by about 1 meV. The crystal's lattice planes lie up to 10.5 Å apart, so each k-point near a band edge was put on a line of 12 across the zone, at right angles to those planes. As a check, the sums were repeated with lines of half as many, and with a Fourier series that is smoother from one line to the next, each time with other random shifts. That changes the given tables of Seebeck coefficients and conductivities by 5% or less, with a coefficient's size taken as at least 86 μV/K and at most 500.", "The values without an axis are for grains of all orientations side by side. It can conduct under 5% as well along c as it does at best, so the coefficient there is of little use, and a few carriers of the other sign can set it.", "The remaining notes are on the crystal's structure and ground state.", "The crystal lies 13 meV per atom above another structure of this formula, one from the Materials Project in space group Pmmn.", "At its size, the gap in r²SCAN+rVV10 is typically 20 to 40% too narrow, by our tests, and can be under half the real one."]}, "run_times": {"this_property": ["r²SCAN single point, 2 runs (6 atoms): 5 s (100 k-points) and 8 s (432 k-points) on 4 vCPUs (AMD EPYC).", "r²SCAN single point with band energies, 2 runs (6 atoms, 100 k-points): 6 s (bands at 20 k-points) and 7 s (bands at 61 k-points) on 4 vCPUs (AMD EPYC).", "r²SCAN+SOC single point with band energies, 2 runs (6 atoms, 100 k-points): 10 s (bands at 49 k-points) and 20 s (bands at 98 k-points) on 16 vCPUs (Intel Xeon).", "r²SCAN+SOC single point with band energies (6 atoms, 100 k-points, bands at 13 k-points): 20 s on 4 vCPUs (Intel Xeon).", "r²SCAN+SOC single point with band energies (6 atoms, 100 k-points, bands at 110 k-points): 76 s on 4 vCPUs (Intel Xeon).", "BoltzTraP2, band interpolation and Boltzmann transport, 3 runs (6 atoms, 7 bands): from 10 s to 11 s (both of those: 224 irreducible k-points) on 4 vCPUs (Intel Xeon), summing to 32 s.", "BoltzTraP2, band interpolation and search for valleys (6 atoms, 7 bands, 120 irreducible k-points): 4 s on 4 vCPUs (AMD EPYC).", "Together these used 19 vCPU-minutes."]}}